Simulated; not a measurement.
{"formula": "Gd2RuB6", "space_group": "Pbam", "property": "surface energy and work function", "of": {"face": "(0 4 1)", "termination": "B, with 2 B at 0.13 Å beneath it as cut"}, "method": {"name": "r²SCAN on a slab", "program": "dft", "known_error": "In our r²SCAN tests on four faces of Fe and Ni, work functions were 0.25 to 1.0 eV too low, and Fe's mean surface energy matched measurement; other magnets' are untested."}, "notes": ["The slab was started in the crystal's magnetic order, and no other was tried at the face.", "The surface stress is rough: in our test on one face of a metal, it went from 0.8 to 1.9 N/m with the mesh and the thickness.", "The moments are sizes, for each element's outermost atoms, however deep those lie. Each is within a sphere whose radius is about 0.4 of its atom's shortest bond, so a change in that bond at the face changes the value by that alone.", "The cut breaks 30.1 Gd–B (2.63 to 2.82 Å), 11.6 Gd–Gd (3.10 to 3.81 Å), 11.6 Ru–B (2.35 to 2.42 Å), 6.9 B–B (1.79 to 1.80 Å) and 6.9 Gd–Ru (2.88 to 3.21 Å) bonds per nm², for the two new faces together.", "The slab is bare and stoichiometric. A learned potential (PET-OMat, with Tb for Gd) chose its cut and starting positions, from which r²SCAN relaxed it. A reconstruction may have been missed, and no other thickness was tried.", "The remaining notes are on the crystal's structure and ground state.", "r²SCAN can choose the wrong magnetic order in a metal."], "caution": "The crystal's structure or ground state is in some doubt; see the notes after the results.", "structure": {"cell": {"a": 9.217, "b": 11.56, "c": 3.696}, "sites": [["Gd", "4g", 0.0556, 0.1265, 0], ["Gd", "4g", 0.1755, 0.4133, 0], ["Ru", "4g", 0.1383, 0.6786, 0], ["B", "4h", 0.014, 0.287, 0.5], ["B", "4h", 0.0543, 0.5681, 0.5], ["B", "4h", 0.1152, 0.9681, 0.5], ["B", "4h", 0.1334, 0.8135, 0.5], ["B", "4h", 0.21, 0.232, 0.5], ["B", "4h", 0.2464, 0.5801, 0.5]], "relaxed_in": "r²SCAN", "starting_structure": "a calculated one from the Open Quantum Materials Database", "slab": {"atoms": 180, "thickness_A": 11.4, "surface_cell": {"a": 9.22, "b": 18.77, "gamma": 90.0}}}, "values": {"surface_energy_J_per_m2": 2.19, "work_function_eV": 3.51, "tensile_surface_stress_averaged_over_directions_N_per_m": 2.6, "outer_atoms_move_out_from_slab_middle_A": {"B": -0.25}, "moment_within_spheres_of_topmost_atoms_μB": {"Gd": 7.02}, "their_moment_within_spheres_in_the_crystal_μB": {"Gd": 6.98}}, "ground_state": {"method": "r²SCAN", "program": "dft", "energy_above_hull_meV_per_atom": 0, "magnetic_order": "ferromagnetic", "kind_of_order_is_decided_in_this_method": false}, "notes_on_the_results": {"notes": ["The remaining notes are on the crystal's structure and ground state.", "The magnetic order is undecided, since the lowest states are too close to rank with confidence."]}, "run_times": {"this_property": ["The learned potential PET-OMat, first guess at the structure, which DFT may not use (36 atoms): 9 s on 4 vCPUs (AMD EPYC).", "The learned potential PET-OMat, screening and relaxations of candidate slabs, 4 runs: from 46 s (at most 96 atoms, 1 face) to 7.7 min (at most 180 atoms, 13 faces) on 16 vCPUs (AMD EPYC), summing to 12 min.", "r²SCAN relaxation in a fixed cell, 3 runs (spin-polarised, cell with vacuum): from 3.3 min (36 atoms, 40 k-points, 7 steps) to 20 min (72 atoms, 40 k-points, 7 steps) on 16 vCPUs (Intel Xeon), summing to 39 min.", "r²SCAN single point, 6 runs (spin-polarised): from 3.6 min (36 atoms, 600 k-points) to 19 min (72 atoms, 75 k-points, cell with vacuum) on 16 vCPUs (Intel Xeon), summing to 55 min.", "Together these used 28 vCPU-hours.", "These runs were for 3 cuts of its faces together."]}}